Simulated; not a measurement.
{"formula": "Ba2Ag4InGa3", "space_group": "P-4m2", "property": "Bader charges", "method": {"name": "r²SCAN, with Bader's analysis of the density", "program": "our DFT code", "known_error": "In our tests on over 100 crystals, our DFT code's and VASP's mean charges of an element differed by 0.01 e in the median, and by about 0.3 e at most, in perchlorates, where our DFT code's match a calculation with all the electrons."}, "notes": ["Sites are numbered by element in the order of the structure's list, and are given only where an element's atoms differ by 0.05 e or more.", "A Bader charge is not an oxidation state: in a salt it's usually smaller, and in an alloy it also counts how the atoms share the space.", "Our own script averages the atoms' charges, and gives any maximum of the density on a bond between two like atoms of a non-metal or metalloid to those atoms.", "Electrons between the atoms, as in an electride, count as an atom's unless the density has a maximum there."], "values": {"mean_charges_e": {"Ba": 1.28, "Ag": -0.59, "In": 0.04, "Ga": -0.08}, "charges_of_unlike_sites_e": {"Ag1": -0.51, "Ag2": -0.51, "Ag3": -0.67, "Ga1": -0.14, "Ga2": -0.05}, "mean_basin_volumes_Å3": {"Ba": 27.1, "Ag": 24.8, "In": 25.1, "Ga": 21.5}}, "structure": {"cell": {"a": 4.732, "c": 10.859}, "sites": [["Ba", "2g", 0, 0.5, 0.2441], ["Ag", "1a", 0, 0, 0], ["Ag", "1b", 0.5, 0.5, 0], ["Ag", "2g", 0, 0.5, 0.6402], ["In", "1c", 0.5, 0.5, 0.5], ["Ga", "1d", 0, 0, 0.5], ["Ga", "2g", 0, 0.5, 0.8876]], "relaxed_in": "r²SCAN", "starting_structure": "a calculated one from the Alexandria database"}, "ground_state": {"method": "r²SCAN", "program": "our DFT code", "energy_above_hull_meV_per_atom": 56, "magnetic_order": "none"}, "run_times": {"this_property": ["Our DFT code, r²SCAN single point with Bader charges (10 atoms, 384 k-points): 60 s on 4 vCPUs (Intel Xeon)."]}}